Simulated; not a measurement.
{"formula": "Sr2NiPt2", "space_group": "Immm", "property": "Bader charges", "method": {"name": "r²SCAN, with Bader's analysis of the density", "program": "our DFT code", "known_error": "In our tests on over 100 crystals, our DFT code's and VASP's mean charges of an element differed by 0.01 e in the median, and by about 0.3 e at most, in perchlorates, where our DFT code's match a calculation with all the electrons."}, "notes": ["A Bader charge is not an oxidation state: in a salt it's usually smaller, and in an alloy it also counts how the atoms share the space.", "Our own script averages the atoms' charges, and gives any maximum of the density on a bond between two like atoms of a non-metal or metalloid to those atoms.", "Electrons between the atoms, as in an electride, count as an atom's unless the density has a maximum there.", "The values leave out spin–orbit coupling."], "values": {"mean_charges_e": {"Sr": 1.33, "Ni": -0.25, "Pt": -1.21}, "mean_basin_volumes_Å3": {"Sr": 18.7, "Ni": 19.2, "Pt": 27.1}}, "structure": {"cell": {"a": 4.349, "b": 5.505, "c": 9.273}, "sites": [["Sr", "4i", 0, 0, 0.3059], ["Ni", "2b", 0, 0.5, 0.5], ["Pt", "4g", 0, 0.2458, 0]], "relaxed_in": "r²SCAN", "starting_structure": "a calculated one from the Alexandria database"}, "ground_state": {"method": "r²SCAN", "program": "our DFT code", "energy_above_hull_meV_per_atom": 59, "magnetic_order": "none"}, "run_times": {"this_property": ["Our DFT code, r²SCAN single point with Bader charges (5 atoms, 784 k-points): 22 s on 4 vCPUs (AMD EPYC)."]}}